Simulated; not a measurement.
{"formula": "Ba2Cu3AmO6", "space_group": "P4/mmm", "property": "band gap", "method": {"name": "HSE06, without phonons or spin–orbit coupling", "program": "our DFT code", "known_error": "We have no test on such magnets, and in our tests on four magnetic dioxides of actinides HSE06 missed the measured gap by 0.3 eV on average."}, "notes": ["Whether the gap is direct is judged in the zone of the magnetic cell, which is twice as large as the crystal's primitive cell and folds its bands.", "With americium this gap may depend on the code: in our one test, of its diiodide, VASP's was 0.4 eV narrower than our DFT code's.", "HSE06 with spin–orbit coupling isn't set up here for magnets.", "Spin–orbit coupling, which is left out, splits a partly filled f shell, and may change this gap markedly.", "The remaining notes are on the crystal's structure and ground state.", "Nearly all the compounds of Am from which the hull is built are copies of like elements' compounds, so a missing competing phase is likelier than usual.", "r²SCAN binds monovalent Cu in oxides too weakly against divalent Cu and the metal, by about 0.1 eV for each Cu atom in our test against measurement. So it makes Cu₂O unstable against CuO and Cu, though the real one is stable.", "A partly filled 5f shell has several states in r²SCAN, and a calculation can end in one that is up to 0.1 eV per atom above the lowest, with another gap and another ranking of the magnetic orders. In our tests against measurement, r²SCAN bound trivalent americium too weakly, by about 0.8 eV for each Am atom, and tetravalent by 0.4. So it can make americium divalent where it really isn't.", "The ground state's moments on americium are the spins alone, without the orbital moments that spin–orbit coupling brings. In trivalent americium, the usual kind, the orbital moment cancels the spin, so americium may really have no moment.", "r²SCAN puts the filled 5f levels of americium too high and the empty ones too low, which can close a gap.", "Without a U, r²SCAN can turn an insulating oxide or halide with moments into a metal.", "r²SCAN can give a metal moments that are too large, or that the real one lacks, and can choose the wrong order."], "values": {"band_gap_eV": 1.7, "gap_type": "indirect", "least_direct_gap_eV": 1.93, "band_gap_with_spin_orbit_eV": null}, "structure": {"cell": {"a": 3.88, "c": 11.913}, "sites": [["Ba", "2g", 0, 0, 0.192], ["Cu", "1c", 0.5, 0.5, 0], ["Cu", "2h", 0.5, 0.5, 0.3614], ["Am", "1b", 0, 0, 0.5], ["O", "2h", 0.5, 0.5, 0.1508], ["O", "4i", 0, 0.5, 0.3751]], "relaxed_in": "r²SCAN", "starting_structure": "a guess, made by putting other elements into another crystal's structure, with its cell estimated from like compounds, by learned potentials and a fit to DFT's volumes"}, "ground_state": {"method": "r²SCAN", "program": "our DFT code", "energy_above_hull_meV_per_atom": 18, "band_gap_eV": 0.0, "band_gap_with_spin_orbit_eV": 0.0, "magnetic_order": "antiferromagnetic"}, "notes_on_the_results": {"notes": ["The structure was relaxed as a metal's, since r²SCAN leaves it no gap.", "The remaining notes are on the crystal's structure and ground state.", "Spin–orbit coupling takes the ground state's density of states at the Fermi level from 0.16 to 0.24 per eV per atom."]}, "run_times": {"this_property": ["Our DFT code, HSE06 single point with band energies, 2 runs (24 atoms, 64 k-points, bands at 4 k-points, spin-polarised): 13 to 24 min each on 32 vCPUs (Intel Xeon).", "Our DFT code, PBEsol+U single point, 2 runs (24 atoms, 9 k-points, spin-polarised): 33 to 44 s each on 4 vCPUs (Intel Xeon).", "Our DFT code, PBEsol+U search for the lowest filling of the orbitals (24 atoms, 9 k-points, spin-polarised, light settings): 65 s on 4 vCPUs (Intel Xeon).", "Together these used 20 vCPU-hours."]}}